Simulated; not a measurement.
{"formula": "Ca2ZnGe3", "space_group": "Pmm2", "property": "Bader charges", "method": {"name": "r²SCAN, with Bader's analysis of the density", "program": "our DFT code", "known_error": "In our tests on over 100 crystals, our DFT code's and VASP's mean charges of an element differed by 0.01 e in the median, and by about 0.3 e at most, in perchlorates, where our DFT code's match a calculation with all the electrons."}, "notes": ["Sites are numbered by element in the order of the structure's list, and are given only where an element's atoms differ by 0.05 e or more.", "A Bader charge is not an oxidation state: in a salt it's usually smaller, and in an alloy it also counts how the atoms share the space.", "Our own script averages the atoms' charges, and gives any maximum of the density on a bond between two like atoms of a non-metal or metalloid to those atoms.", "Electrons between the atoms, as in an electride, count as an atom's unless the density has a maximum there."], "values": {"mean_charges_e": {"Ca": 1.39, "Zn": -0.22, "Ge": -0.85}, "charges_of_unlike_sites_e": {"Ge1": -0.88, "Ge2": -0.75, "Ge3": -0.94}, "mean_basin_volumes_Å3": {"Ca": 14.8, "Zn": 21.3, "Ge": 27.5}}, "structure": {"cell": {"a": 4.333, "b": 4.346, "c": 7.075}, "sites": [["Ca", "1a", 0, 0, 0], ["Ca", "1c", 0.5, 0, 0.482], ["Zn", "1b", 0, 0.5, 0.664], ["Ge", "1b", 0, 0.5, 0.3241], ["Ge", "1d", 0.5, 0.5, 0.1574], ["Ge", "1d", 0.5, 0.5, 0.8121]], "relaxed_in": "r²SCAN", "starting_structure": "a calculated one from the Alexandria database"}, "ground_state": {"method": "r²SCAN", "program": "our DFT code", "energy_above_hull_meV_per_atom": 64, "magnetic_order": "none"}, "run_times": {"this_property": ["Our DFT code, r²SCAN single point with Bader charges (6 atoms, 640 k-points): 42 s on 4 vCPUs (Intel Xeon)."]}}